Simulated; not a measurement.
{"formula": "C8H16Cl2O4Pu", "space_group": "P-1", "property": "relaxed structure and formation energy", "method": {"name": "r²SCAN+rVV10", "program": "dft", "known_error": "On molecular and organic crystals with hydrogen in our tests, none with a Hubbard U, it put 14 formation energies 0.1 eV per atom below their measured enthalpies, and made volumes 5% too small, on average."}, "notes": ["The values with spin–orbit coupling rest on a further run, with no atom moved and the spins started along c. All the others leave it out. With Pa to Cm we haven't tested the coupling's effect on the formation energy against measurement, and it can differ much between functionals and between programs.", "The hull is built from a list of measured and predicted phases of these elements, in the same method. Most of those were relaxed by a learned potential and then loosely by DFT, which in a few left the potential's cell as it was.", "In our tests the cohesive energies of Th to Cm missed by up to 1 eV per atom.", "The density takes Pu's mass number as 244.", "The formation energy leaves out zero-point energy, which matters with so much hydrogen.", "The cohesive energy is relative to free atoms, and not to free molecules.", "An organic compound can lie far above the hull and still keep, since its bonds change only over high barriers.", "The groups are judged by their atoms' distances, and leave out bonds to metals.", "A label such as H1 counts that element's sites, in the structure's order.", "Our list of phases has no other structure of this formula, so none was compared.", "A partly filled 5f shell has several states in r²SCAN, and a calculation can end in one that is up to 0.1 eV per atom above the lowest, with another gap and another ranking of the magnetic orders.", "The moments on plutonium are the spins alone, without the orbital moment, which opposes the spin and is usually as large or larger. The real moments on plutonium, and their order, may be quite different, or they may vanish.", "Plutonium has no stable isotope, so this crystal is radioactive.", "r²SCAN+rVV10 can choose the wrong magnetic order, or give one to a crystal that really has none."], "caution": "Some of these results are doubtful; see the notes after them.", "structure": {"cell": {"a": 6.943, "b": 9.521, "c": 10.142, "alpha": 77.58, "beta": 79.01, "gamma": 80.23}, "sites": [["Pu", "2i", 0.1128, 0.3634, 0.1929], ["H", "2i", 0.0484, 0.1511, 0.6621], ["H", "2i", 0.0442, 0.1782, 0.8307], ["H", "2i", 0.098, 0.0446, 0.0684], ["H", "2i", 0.0693, 0.6109, 0.4185], ["H", "2i", 0.2159, 0.9878, 0.2165], ["H", "2i", 0.259, 0.4765, 0.4802], ["H", "2i", 0.2514, 0.8902, 0.6022], ["H", "2i", 0.2736, 0.7953, 0.3948], ["H", "2i", 0.3127, 0.9721, 0.8643], ["H", "2i", 0.3244, 0.7724, 0.7526], ["H", "2i", 0.3439, 0.3105, 0.7345], ["H", "2i", 0.3864, 0.0577, 0.6923], ["H", "2i", 0.4297, 0.5487, 0.7253], ["H", "2i", 0.4403, 0.6637, 0.4798], ["H", "2i", 0.4586, 0.7753, 0.1768], ["H", "2i", 0.4919, 0.4581, 0.8882], ["C", "2i", 0.0735, 0.0154, 0.1802], ["C", "2i", 0.0671, 0.0969, 0.7661], ["C", "2i", 0.2273, 0.5725, 0.4022], ["C", "2i", 0.2348, 0.8726, 0.7136], ["C", "2i", 0.27, 1.0039, 0.7625], ["C", "2i", 0.3603, 0.6886, 0.3931], ["C", "2i", 0.4805, 0.5434, 0.2207], ["C", "2i", 0.4968, 0.3147, 0.7433], ["O", "2i", 0.0271, 0.8562, 0.7675], ["O", "2i", 0.0943, 0.5675, 0.7025], ["O", "2i", 0.2746, 0.5282, 0.2706], ["O", "2i", 0.3194, 0.2927, 0.0891], ["Cl", "2i", 0.1199, 0.6297, 0.0072], ["Cl", "2i", 0.2634, 0.2037, 0.4089]], "relaxed_in": "r²SCAN+rVV10", "before_relaxation": {"source": "a measured one from the Crystallography Open Database", "space_group": "P-1", "cell": {"a": 7.063, "b": 9.72, "c": 10.189, "alpha": 78.69, "beta": 79.85, "gamma": 81.78}, "sites": [["Pu", "2i", 0.1075, 0.3697, 0.1909], ["H", "2i", 0.0571, 0.1389, 0.677], ["H", "2i", 0.0607, 0.1505, 0.8292], ["H", "2i", 0.0993, 0.0405, 0.0885], ["H", "2i", 0.0995, 0.6287, 0.4068], ["H", "2i", 0.1819, 0.9973, 0.2266], ["H", "2i", 0.2477, 0.5081, 0.4708], ["H", "2i", 0.2558, 0.8845, 0.6168], ["H", "2i", 0.3005, 0.782, 0.387], ["H", "2i", 0.3063, 0.9735, 0.851], ["H", "2i", 0.3248, 0.7901, 0.7481], ["H", "2i", 0.365, 0.3091, 0.7347], ["H", "2i", 0.3667, 0.0466, 0.6995], ["H", "2i", 0.4358, 0.5301, 0.7368], ["H", "2i", 0.4423, 0.6637, 0.4604], ["H", "2i", 0.4644, 0.7642, 0.1855], ["H", "2i", 0.4875, 0.4512, 0.8792], ["C", "2i", 0.065, 0.0261, 0.1863], ["C", "2i", 0.075, 0.086, 0.766], ["C", "2i", 0.232, 0.5841, 0.3948], ["C", "2i", 0.237, 0.8703, 0.7149], ["C", "2i", 0.268, 0.997, 0.7618], ["C", "2i", 0.37, 0.6885, 0.3851], ["C", "2i", 0.481, 0.5461, 0.2178], ["C", "2i", 0.497, 0.3139, 0.7456], ["O", "2i", 0.0339, 0.8478, 0.7717], ["O", "2i", 0.0935, 0.5635, 0.7082], ["O", "2i", 0.2776, 0.5292, 0.2657], ["O", "2i", 0.3081, 0.303, 0.0918], ["Cl", "2i", 0.1157, 0.6286, 0.011], ["Cl", "2i", 0.2476, 0.2177, 0.4049]]}}, "values": {"formation_energy_eV_per_atom": -0.596, "energy_above_hull_meV_per_atom": 180, "cohesive_energy_eV_per_atom": 4.36, "band_gap_eV": 1.48, "gap_is_direct": false, "least_direct_gap_eV": 1.49, "density_g_per_cm3": 2.56, "volume_Å3_per_atom": 10.27, "magnetic_order": "ferromagnetic", "kind_of_order_is_decided_in_this_method": false, "net_moment_μB_per_formula_unit": 2.0, "formation_energy_with_spin_orbit_eV_per_atom": -0.605, "band_gap_with_spin_orbit_eV": 1.41, "covalent_groups_of_non_metals_per_formula_unit": {"C4H8O": 2}, "dimensions_of_bonding": 0, "is_polar": false, "nearest_neighbours_Å": {"H–C": 1.09, "C–O": 1.44, "Pu–O": 1.74, "Pu–Cl": 2.67, "H–Cl": 2.69}, "neighbours": {"Pu": "4 O (2 at 1.74, 1 at 2.38 and 1 at 2.41 Å, the nearest two 179° apart) and 3 Cl (1 at 2.67, 1 at 2.81 and 1 at 2.82 Å) [distorted PuO₄Cl₃ pentagonal bipyramid]", "H1, H2, H3, H4, H5, H6, H7, H8, H9, H10, H11, H12, H13, H14, H15 and H16": "1 C at 1.09 to 1.10 Å", "C1, C3, C4 and C7": "2 H at 1.09 to 1.10 Å (109 to 110° apart), 1 O at 1.44 to 1.46 Å and 1 C at 1.51 to 1.53 Å (O–C–C 104 to 106°)", "C2, C5, C6 and C8": "2 H at 1.09 Å (107 to 109° apart) and 2 C at 1.51 to 1.54 Å (C–C–C 102 to 105°)", "O1 and O3": "2 C at 1.44 to 1.46 Å (107 to 110° apart) and 1 Pu at 2.38 to 2.41 Å", "O2 and O4": "1 Pu at 1.74 Å", "Cl1": "1 H at 2.69 Å (bonded to another atom) and 2 Pu at 2.81 and 2.82 Å (Pu–Cl–Pu 110°)", "Cl2": "1 Pu at 2.67 Å"}, "lowest_mixture_of_other_formulas": [{"formula": "CH4", "space_group": "I-43m", "share_of_atoms": 0.386, "formation_energy_eV_per_atom": -0.258, "structure_is_from": "the Materials Project"}, {"formula": "(H3O)Cl·3H2O", "space_group": "P2_1", "share_of_atoms": 0.323, "formation_energy_eV_per_atom": -1.045, "structure_is_by_analogy": true}, {"formula": "C", "share_of_atoms": 0.181}, {"formula": "PuCl3", "space_group": "P6_3/m", "share_of_atoms": 0.055, "formation_energy_eV_per_atom": -2.514, "structure_is_from": "the Materials Project"}, {"formula": "PuO2", "space_group": "Fm-3m", "share_of_atoms": 0.055, "formation_energy_eV_per_atom": -3.627, "structure_is_from": "the Materials Project"}], "energy_above_that_mixture_meV_per_atom": 180}, "measured": ["Measured at 141 K: a = 7.063 Å, b = 9.720 Å, c = 10.189 Å, α = 78.69°, β = 79.85° and γ = 81.78° (Gaunt et al., Chemical communications (Cambridge, England), 2007; COD 7101856). The relaxed volume is 5.1% smaller. In the measured cell, the relaxed fractional coordinates put every atom but H within 0.17 Å of its measured place, and every H within 0.31 Å. A measured place of H is often rough, above all where it was found with X-rays, which hardly see H and put it too near the atom that it is bonded to."], "notes_on_the_results": {"notes": ["DFT reaches this structure both by itself and after a learned potential has taken the relaxation's first steps. No distortion of lower symmetry was looked for, except any that an order of spins or orbitals brings, so the crystal may be unstable against one.", "The lowest orders that were compared lie within 1 meV per magnetic atom of each other, so in this method the crystal would order only below about 10 K, if at all, unless other pairs of spins couple more strongly.", "Its volume ends 5% smaller than in the measured structure from which it began. The calculation leaves out thermal and zero-point expansion.", "Through its 4 O and 3 Cl, Pu shares an edge with 1 Pu. That count leaves out C.", "The strongest bonds, judged by their lengths, form separate Pu₂H₃₂C₁₆O₈Cl₄ groups, and the shortest contact between those is H–H at 2.19 Å. Between atoms other than H it is C–O at 3.00 Å.", "The formation energy is relative to distorted δ-Pu (not its usual form, antiferromagnetic in r²SCAN+rVV10, unlike the real metal), H₂ molecules, graphite, O₂ molecules and Cl₂ molecules.", "The magnetic order is undecided, since the lowest states are too close to rank with confidence.", "The band gap is indirect, from the zone-boundary point k = (0, 0.5, 0) to the zone-boundary point k = (0.5, 0.5, 0). Both edges of the gap belong to the majority spin. The least direct gap within one spin lies at the zone-boundary point k = (0, 0.5, 0). r²SCAN puts the filled 5f levels of plutonium too high and the empty ones too low, so the real gap may be much wider than r²SCAN's. Here k is in the reciprocal axes of the conventional cell."]}, "run_times": {"relaxation_and_ground_state": ["The learned potential PET-OMat, first guess at the structure, which DFT may not use (62 atoms): 34 s on 4 vCPUs (Intel Xeon).", "r²SCAN+rVV10 single point, 28 runs: from 43 s (62 atoms, 18 k-points, spin-polarised, light settings) to 5.0 min (62 atoms, 18 k-points, spin-polarised) on 16 vCPUs, summing to 44 min.", "r²SCAN+rVV10 single point, 14 runs (124 atoms, spin-polarised, light settings): from 83 s (9 k-points) to 3.3 min (12 k-points) on 32 vCPUs, summing to 31 min.", "r²SCAN+rVV10 relaxation, unconverged (62 atoms, 18 k-points, spin-polarised, 30 steps): 18 min on 16 vCPUs (AMD EPYC).", "r²SCAN+rVV10 relaxation, 4 runs (62 atoms, spin-polarised): from 3.0 min (18 k-points, 4 steps) to 14 min (64 k-points, 2 steps) on 16 vCPUs, summing to 31 min.", "r²SCAN+rVV10 single point with band energies, 3 runs (62 atoms, spin-polarised): from 1.7 min (12 k-points, bands at 19 k-points) to 3.9 min (64 k-points, bands at 81 k-points) on 16 vCPUs (AMD EPYC), summing to 8.8 min.", "r²SCAN+rVV10+SOC single point with band energies (62 atoms, 12 k-points, bands at 19 k-points): 7.5 min on 16 vCPUs (AMD EPYC).", "Together these used 46 vCPU-hours."]}}